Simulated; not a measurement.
{"series": "A molecule breaks one of a surface atom's bonds (the etchant: HF; the proton's relay: NH₃; the surface: Ge(110), with one H on each top Ge atom; the site: 1; the atom's end groups at first: F; the kind of bond: one to the solid; the earlier steps' gas: HF)", "what_changes": "the number of earlier steps on that atom, and where an atom has unlike bonds the one that breaks", "about": "These values are gathered from the members' own records, and the series may have further members that aren't given here. A pair of members is compared in the methods that have both. The methods disagree on it if two put it in opposite orders, each by more than any stated margin, and it's otherwise too close to tell if one is within that margin. Signs are counted likewise. A percentage is null where the mean size is within the margin. Agreement between methods doesn't show that they're right.", "quantities": [{"quantity": "the adsorption energy, in eV", "methods_and_checks": ["Plane-wave PAW DFT on slabs in VASP 6.6.1, with no zero-point terms. A learned potential proposed the structures, r²SCAN+rVV10 converged them, and any other method is a single point on those. Where 17 saddles from the same search were set against experiments, mostly for small molecules on silicon and metals, r²SCAN+rVV10's energy from the gas was off by 0.38 eV on average (70% of their mean size), and too low in 16. Against seven measured activation energies of eliminations from silanes, halodisilanes and germanes in the gas, r²SCAN+rVV10 with zero-point terms was off by 0.18 eV on average (8%), and missed our mark on the changes between like reactions (0.28 eV off, or about 100% of their mean size). On those molecules ωB97M-V (7%) and CCSD(T) (5%) met our marks. The highest step of one atom's removal didn't predict the measured activation energies of eight whole etches of Si and SiO₂, and missed our mark. Three of those, all by halogens or their atoms, had a stage for which no path to a stable product was found, and the other five were off by 0.8 eV on average (about 80%). These checks, and any counts of repeated searches, are from calculations in our DFT code, another code. The quickest 26 of 28 steps that were searched afresh in both codes had the same sort of outcome, though in one a search found only a part of the path. Their r²SCAN+rVV10 barriers and other energies differed by a mean 0.018 eV (under 2%), and by at most 0.05 eV but for two reaction energies (0.13 and 0.28 eV), whose searches probably found different products. The other 2 weren't compared. RPBE has no dispersion term, so can put a state that dispersion binds, as it does a large adsorbed molecule, far too high. The methods' agreement is therefore also counted without it. A value “on a cluster” is a hybrid's on the slab, corrected to the named method on a cluster that is cut from it, and so isn't independent of that hybrid's."], "members": [{"member": "0, (*Ge)(*GeH)₂GeF, bond to *Ge (a back bond)", "note": "Its own record lists a doubt. Its path starts with one bond already parted, for which no saddle was located.", "r²SCAN+rVV10": -1.08, "HSE06-D3(BJ)": -1.01, "rev-vdW-DF2": -1.04, "RPBE": -0.6, "ωB97M-V on a cluster": -0.94}, {"member": "0, (*Ge)(*GeH)₂GeF, bond to *GeH (a chain bond)", "r²SCAN+rVV10": -1.02, "HSE06-D3(BJ)": -0.93, "rev-vdW-DF2": -0.96, "RPBE": -0.5, "ωB97M-V on a cluster": -0.9}], "agreement": {"margin": 0.03, "all methods but RPBE and ωB97M-V on a cluster": {"on_each_member's_sign": {"agree": 2, "disagree": 0}, "on_each_pair's_order": {"agree": 1, "disagree": 0}}, "all methods": {"on_each_member's_sign": {"agree": 2, "disagree": 0}, "on_each_pair's_order": {"agree": 1, "disagree": 0}}, "HSE06-D3(BJ) against r²SCAN+rVV10": {"on_each_member's_sign": {"agree": 2, "disagree": 0}, "on_each_pair's_order": {"agree": 1, "disagree": 0}, "mean_difference": 0.08, "mean_absolute_difference_as_percent_of_the_mean_size": 7.6, "mean_absolute_difference_in_changes_between_members_as_percent_of_their_mean_size": 33.3}, "rev-vdW-DF2 against r²SCAN+rVV10": {"on_each_member's_sign": {"agree": 2, "disagree": 0}, "on_each_pair's_order": {"agree": 1, "disagree": 0}, "mean_difference": 0.05, "mean_absolute_difference_as_percent_of_the_mean_size": 4.8, "mean_absolute_difference_in_changes_between_members_as_percent_of_their_mean_size": 33.3}, "RPBE against r²SCAN+rVV10": {"on_each_member's_sign": {"agree": 2, "disagree": 0}, "on_each_pair's_order": {"agree": 1, "disagree": 0}, "mean_difference": 0.5, "mean_absolute_difference_as_percent_of_the_mean_size": 47.6, "mean_absolute_difference_in_changes_between_members_as_percent_of_their_mean_size": 66.7}, "ωB97M-V on a cluster against r²SCAN+rVV10": {"on_each_member's_sign": {"agree": 2, "disagree": 0}, "on_each_pair's_order": {"agree": 1, "disagree": 0}, "mean_difference": 0.13, "mean_absolute_difference_as_percent_of_the_mean_size": 12.4, "mean_absolute_difference_in_changes_between_members_as_percent_of_their_mean_size": 33.3}}}, {"quantity": "the reaction energy, in eV", "methods_and_checks": ["Plane-wave PAW DFT on slabs in VASP 6.6.1, with no zero-point terms. A learned potential proposed the structures, r²SCAN+rVV10 converged them, and any other method is a single point on those. Where 17 saddles from the same search were set against experiments, mostly for small molecules on silicon and metals, r²SCAN+rVV10's energy from the gas was off by 0.38 eV on average (70% of their mean size), and too low in 16. Against seven measured activation energies of eliminations from silanes, halodisilanes and germanes in the gas, r²SCAN+rVV10 with zero-point terms was off by 0.18 eV on average (8%), and missed our mark on the changes between like reactions (0.28 eV off, or about 100% of their mean size). On those molecules ωB97M-V (7%) and CCSD(T) (5%) met our marks. The highest step of one atom's removal didn't predict the measured activation energies of eight whole etches of Si and SiO₂, and missed our mark. Three of those, all by halogens or their atoms, had a stage for which no path to a stable product was found, and the other five were off by 0.8 eV on average (about 80%). These checks, and any counts of repeated searches, are from calculations in our DFT code, another code. The quickest 26 of 28 steps that were searched afresh in both codes had the same sort of outcome, though in one a search found only a part of the path. Their r²SCAN+rVV10 barriers and other energies differed by a mean 0.018 eV (under 2%), and by at most 0.05 eV but for two reaction energies (0.13 and 0.28 eV), whose searches probably found different products. The other 2 weren't compared. RPBE has no dispersion term, so can put a state that dispersion binds, as it does a large adsorbed molecule, far too high. The methods' agreement is therefore also counted without it. A value “on a cluster” is a hybrid's on the slab, corrected to the named method on a cluster that is cut from it, and so isn't independent of that hybrid's."], "members": [{"member": "0, (*Ge)(*GeH)₂GeF, bond to *Ge (a back bond)", "note": "Its own record lists a doubt.", "r²SCAN+rVV10": -0.05, "HSE06-D3(BJ)": 0.13, "rev-vdW-DF2": 0.0, "RPBE": 0.17, "ωB97M-V on a cluster": -0.01}, {"member": "0, (*Ge)(*GeH)₂GeF, bond to *GeH (a chain bond)", "r²SCAN+rVV10": 0.39, "HSE06-D3(BJ)": 0.59, "rev-vdW-DF2": 0.53, "RPBE": 1.02, "ωB97M-V on a cluster": 0.48}], "agreement": {"margin": 0.03, "all methods but RPBE and ωB97M-V on a cluster": {"on_each_member's_sign": {"agree": 1, "disagree": 1}, "on_each_pair's_order": {"agree": 1, "disagree": 0}}, "all methods": {"on_each_member's_sign": {"agree": 1, "disagree": 1}, "on_each_pair's_order": {"agree": 1, "disagree": 0}}, "HSE06-D3(BJ) against r²SCAN+rVV10": {"on_each_member's_sign": {"agree": 1, "disagree": 1}, "on_each_pair's_order": {"agree": 1, "disagree": 0}, "mean_difference": 0.19, "mean_absolute_difference_as_percent_of_the_mean_size": 86.4, "mean_absolute_difference_in_changes_between_members_as_percent_of_their_mean_size": 4.5}, "rev-vdW-DF2 against r²SCAN+rVV10": {"on_each_member's_sign": {"agree": 1, "disagree": 0, "too_close_to_tell": 1}, "on_each_pair's_order": {"agree": 1, "disagree": 0}, "mean_difference": 0.095, "mean_absolute_difference_as_percent_of_the_mean_size": 43.2, "mean_absolute_difference_in_changes_between_members_as_percent_of_their_mean_size": 20.5}, "RPBE against r²SCAN+rVV10": {"on_each_member's_sign": {"agree": 1, "disagree": 1}, "on_each_pair's_order": {"agree": 1, "disagree": 0}, "mean_difference": 0.425, "mean_absolute_difference_as_percent_of_the_mean_size": 193.2, "mean_absolute_difference_in_changes_between_members_as_percent_of_their_mean_size": 93.2}, "ωB97M-V on a cluster against r²SCAN+rVV10": {"on_each_member's_sign": {"agree": 1, "disagree": 0, "too_close_to_tell": 1}, "on_each_pair's_order": {"agree": 1, "disagree": 0}, "mean_difference": 0.065, "mean_absolute_difference_as_percent_of_the_mean_size": 29.5, "mean_absolute_difference_in_changes_between_members_as_percent_of_their_mean_size": 11.4}}}]}